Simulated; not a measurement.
{"property": "core-level binding energies and their shifts (XPS)", "surface": "Ge(100)-(2×1), with one H on each dimer atom", "species": "NF3 (nitrogen trifluoride), after a reaction on the surface. It is split into F2N (bonded to the surface's Ge) and F (bonded to the surface's Ge). Within the adsorbate 1 F–N bond opened. Within the slab 1 Ge–Ge bond opened.", "structure_from": "r²SCAN+rVV10 in our DFT code relaxed it, after a search with a learned potential. That search was for the whole adsorbate and met this product on the way, so other products may lie lower, and the barrier to it wasn't calculated. In that functional it lies at -2.13 eV from the clean slab and the free adsorbate.", "series": ["Core levels of the products of the adsorption of fluorinating gases on Ge(100)-(2×1), with one H on each dimer atom, changing the gas", "Core levels of the products of the adsorption of NF3 on H-ended (100) faces, changing the semiconductor", "Core levels of the products of the adsorption of NF3 on Ge(100), changing how the surface is ended"], "slab": "The slab was cut from the bulk crystal, with 7 atomic layers and an H-capped back. The lowest 2 layers and their H are held. Here its cell has 56 Ge, 24 H, N and 3 F in all, on 1.28 nm², which makes 0.78 of the added species per nm².", "definition": "A binding energy is the energy that takes one electron out of that atom's core shell, with the other electrons relaxed and the nuclei held, as in the main line of an X-ray photoelectron spectrum (XPS). It counts from the clean face's vacuum level, with the substrate's own lines held where they are on the clean face, as spectra are aligned in practice. A measured spectrum counts from the sample's Fermi level, and so lies several eV lower, so it's the distances between the lines here, the substrate's included, that compare with one. A shift is this line less the other, so that a positive one is a higher binding energy. Its initial-state part is the change in the depth of the shell's Kohn–Sham level without a hole, and its final-state part is the rest, which is negative where the hole is better screened. Satellites, multiplets and vibrations are left out.", "method": "Plane-wave PAW DFT in VASP 6.6.1, in r²SCAN, HSE06 and PBEsol, all on that one structure, with a cutoff of 450 eV, real-space projectors, Gaussian smearing of 0.05 eV, a shifted 2×2 mesh, and the Coulomb kernel cut off across the vacuum. The PAW files are Ge_d, H, N_GW and F. Each energy is the difference of two self-consistent total energies, with and without the hole (ΔSCF). The hole is spherical and has no spin, and the rest of the core is frozen. The runs have no spin. The electron leaves the slab. Our own classical correction turns the thin slab, with a hole in every cell, into a thick solid with one hole. It treats the hole as a charge in a layered dielectric (after Komsa and Pasquarello, Phys. Rev. Lett. 110, 095505, 2013), whose permittivity is the slab's own answer to a field in r²SCAN. With a hole the bands' fillings are held, with few or no empty bands, so VASP's warnings of too few bands and of their order are expected. The energy is minimised until a step gains under 3 meV, or for at most 16 steps (twice, if those still gain over 30), in PBEsol from the ground state's orbitals, and then in each other functional from the last one's. That aims at the state which grows out of the ground state, though where the hole pulls an empty level down, electrons can drift into it. Ge's 3d shell is in the valence, so a hole in its 3p shell stands in for one in 3d. HSE06 took one point of that mesh, plus r²SCAN's change from there to the whole mesh. Charges are Bader's, from critic2, and count the hole's own. They're only a rough guide to a shift, since a hole makes its atom's basin swell, and the border between two atoms of one element moves easily. So a species' gain of Bader electrons overstates what the hole draws from the slab, most of all where its atom is bonded to the surface. A bond here is a distance within about 0.4 Å of the sum of two covalent radii.", "scale": "The calculation gives only differences, so each functional is made to match one measured line of each element, which no shift depends on: F 1s at 694.31 eV in HF gas (as given by Beach, 1985); N 1s at 405.52 eV in NH3 gas (as given by Jana and Herbert, 2023); Ge 3d5/2 at 36.85 eV in GeH4 gas (our estimate from the unresolved doublet's 36.9 eV in Perry and Jolly, 1973, on a later calibration).", "known_errors": "Our lab check was on bare and ended faces of Si, Ge, diamond and SiC, small organic molecules on Si and Ge, and bare III–V faces. r²SCAN missed 31 measured shifts between two lines of one element in one sample by 0.12 eV on average, or 25% of their mean size (HSE06 by 0.12 eV and PBEsol by 0.14 eV), and by 0.6 at most, and had the right sign in 24 of the 25 of 0.2 eV or more. It missed 6 distances between lines of unlike elements by 0.17 eV on average, or 0.06% (HSE06 by 0.16 eV and PBEsol by 0.24 eV), and by 0.3 at most. In a change of those from one species or surface to another it missed by 0.23 eV, or 25% of the changes' mean size. That met our own marks. On the molecules by which we chose the PAW files, r²SCAN's shifts differed on average from those of all-electron PySCF, whose whole core relaxes, by 0.03 eV for F (3%; 8 molecules; 0.01 eV in the final-state part alone), 0.04 eV for N (1%; 8 molecules; 0.02 eV in the final-state part alone) and 0.04 eV for Ge (1%; 5 molecules; 0.10 eV in the final-state part alone). In tests on a few insulators and semiconductors, a line moved by 0.03 eV on average and 0.16 at most with the holes twice as far apart, at the same coverage (21 holes, in PBEsol); by 0.03 eV on average and 0.10 at most with a thicker slab (9 holes, in PBEsol); by 0.01 eV on average and 0.08 at most with a finer k-mesh (15 holes, in PBEsol); by 0.03 eV on average and 0.13 at most with a cutoff of 600 eV and exact projectors (9 holes, in r²SCAN). No shift of a surface species from a free molecule was checked against measurements, and such a one also has the error of the face's vacuum level. The lines are for this coverage, and include the field of the species in the other cells. In three PBEsol tests outside metals, a quarter of the coverage moved a line by 0.14 to 0.37 eV, or 14 to 27% of the species' change to the vacuum level. A line also depends on its structure: bonds 0.02 Å shorter moved one molecule's Hf 4f by 0.22 eV.", "substrate": {"about": "Its own lines are of a hole on one atom near the clean slab's middle, which is only 4 Å under its outermost atoms, moved by their initial-state shifts to the mean of that element's atoms there.", "binding_energy_eV": {"Ge 3d5/2": {"r²SCAN": 33.66, "HSE06": 33.71, "PBEsol": 33.7}}, "standard_deviation_of_those_atoms'_levels_in_r²SCAN_eV": {"Ge": 0.12}, "electronic_permittivity_in_the_slab's_middle_in_r²SCAN": 13.8, "change_of_the_vacuum_level_from_the_clean_face's_in_r²SCAN_eV": 0.57}, "lines": [{"line": "F 1s", "atom": "F1", "which_is": "F, bonded to Ge of the surface", "atoms_like_it_with_itself": 1, "bond_lengths_ang": {"surface Ge": [1.77]}, "height_over_the_clean_face's_outermost_heavy_atom_ang": 0.8, "binding_energy_eV": {"r²SCAN": 688.9, "HSE06": 688.79, "PBEsol": 688.88}, "shifts": [{"from": "free NF3's F bonded to N", "eV": {"r²SCAN": -5.89, "HSE06": -6.06, "PBEsol": -5.89}, "initial-state_part_in_r²SCAN_eV": -3.17, "final-state_part_in_r²SCAN_eV": -2.72}], "in_r²SCAN": {"bader_charge_without_and_with_the_hole_e": [-0.74, -0.02], "species'_gain_of_bader_electrons_with_the_hole": 0.26, "correction_for_the_hole's_images_already_included_eV": 2.27}}, {"line": "N 1s", "atom": "N2", "which_is": "N in F2N, bonded to 2 F, and to Ge of the surface", "atoms_like_it_with_itself": 1, "bond_lengths_ang": {"F": [1.43, 1.43], "surface Ge": [1.98]}, "height_over_the_clean_face's_outermost_heavy_atom_ang": 2.0, "doubt": "Its energy was slow to settle, probably as electrons drifted into a level that the hole pulls down. So every functional's value may include some or all of that transfer, and a measured line may be split, or lie higher. ", "binding_energy_eV": {"r²SCAN": 406.34, "HSE06": 406.6, "PBEsol": 406.4}, "shifts": [{"from": "free NF3's N bonded to 3 F", "eV": {"r²SCAN": -7.87, "HSE06": -7.92, "PBEsol": -7.72}, "initial-state_part_in_r²SCAN_eV": -4.32, "final-state_part_in_r²SCAN_eV": -3.55}], "in_r²SCAN": {"bader_charge_without_and_with_the_hole_e": [0.18, 0.09], "species'_gain_of_bader_electrons_with_the_hole": 0.53, "correction_for_the_hole's_images_already_included_eV": 2.47}}, {"line": "F 1s", "atom": "F3", "which_is": "F in F2N, bonded to N", "atoms_like_it_with_itself": 2, "bond_lengths_ang": {"N": [1.43]}, "height_over_the_clean_face's_outermost_heavy_atom_ang": 2.3, "doubt": "Its energy was slow to settle, probably as electrons drifted into a level that the hole pulls down. So every functional's value may include some or all of that transfer, and a measured line may be split, or lie higher. ", "binding_energy_eV": {"r²SCAN": 690.34, "HSE06": 690.31, "PBEsol": 690.42}, "shifts": [{"from": "free NF3's F bonded to N", "eV": {"r²SCAN": -4.45, "HSE06": -4.54, "PBEsol": -4.35}, "initial-state_part_in_r²SCAN_eV": -1.83, "final-state_part_in_r²SCAN_eV": -2.62}], "in_r²SCAN": {"bader_charge_without_and_with_the_hole_e": [-0.37, 0.15], "species'_gain_of_bader_electrons_with_the_hole": 0.36, "correction_for_the_hole's_images_already_included_eV": 2.58}}, {"line": "Ge 3d5/2", "atom": "Ge4", "which_is": "surface Ge bonded to H and 2 Ge, and to F of the species", "atoms_like_it_with_itself": 1, "bond_lengths_ang": {"H": [1.54], "Ge": [2.43, 2.43], "species F": [1.77]}, "height_over_the_clean_face's_outermost_heavy_atom_ang": 0.0, "binding_energy_eV": {"r²SCAN": 34.63, "HSE06": 34.69, "PBEsol": 34.58}, "shifts": [{"from": "the substrate's own line", "eV": {"r²SCAN": 0.98, "HSE06": 0.99, "PBEsol": 0.88}, "initial-state_part_in_r²SCAN_eV": 0.43, "final-state_part_in_r²SCAN_eV": 0.55}], "in_r²SCAN": {"bader_charge_without_and_with_the_hole_e": [0.93, 0.8], "correction_for_the_hole's_images_already_included_eV": 2.18}}, {"line": "Ge 3d5/2", "atom": "Ge5", "which_is": "surface Ge bonded to H and 2 Ge, and to N of the species", "atoms_like_it_with_itself": 1, "bond_lengths_ang": {"H": [1.55], "Ge": [2.43, 2.43], "species N": [1.98]}, "height_over_the_clean_face's_outermost_heavy_atom_ang": 0.0, "binding_energy_eV": {"r²SCAN": 34.15, "HSE06": 34.24, "PBEsol": 34.12}, "shifts": [{"from": "the substrate's own line", "eV": {"r²SCAN": 0.49, "HSE06": 0.54, "PBEsol": 0.41}, "initial-state_part_in_r²SCAN_eV": 0.14, "final-state_part_in_r²SCAN_eV": 0.35}], "in_r²SCAN": {"bader_charge_without_and_with_the_hole_e": [0.79, 0.61], "correction_for_the_hole's_images_already_included_eV": 2.22}}], "agreement_of_the_functionals": {"shifts_whose_sign_they_agree_on": 5, "shifts_whose_sign_they_disagree_on": 0, "their_mean_span": "0.16 eV, or 4% of the shifts' mean size"}, "clean_face's_top_atoms'_binding_energies_in_r²SCAN_eV": ["Ge bonded to H and 3 Ge, 0.0 Å deep: 33.81", "Ge bonded to 4 Ge, 1.3 Å deep: 33.65"], "structure": {"about": "In Å, with z along the outward normal. The atoms with lines are numbered, and the rest of the species and the slab's nearest atoms follow.", "cell_ang": [[11.313, 0.0, 0.0], [0.0, 11.313, 0.0], [0.0, 0.0, 22.0]], "atoms": ["F1 0.00 0.00 0.00", "N2 1.71 -1.71 1.19", "F3 3.07 -1.49 1.57", "Ge4 -1.14 1.14 -0.74", "Ge5 1.93 -1.94 -0.77", "F 1.52 -3.07 1.58", "H -1.81 1.81 0.48", "H 3.03 -3.03 -0.71", "Ge -2.60 -0.30 -2.04", "Ge 0.29 2.60 -2.04", "Ge 0.15 -3.04 -2.00", "Ge 3.03 -0.15 -2.00", "H 4.33 1.36 0.71", "H -1.36 -4.33 0.71"]}, "run_times": ["the ground state of a slab in VASP, in PBEsol and then r²SCAN, with its answer to a field (84 atoms): 1,180 s on 16 vCPUs (AMD EPYC).", "the ground state of a slab in VASP, in PBEsol and then r²SCAN and then HSE06 (84 atoms): 1,926 s on 16 vCPUs (AMD EPYC).", "a core hole of a slab in VASP, in PBEsol and then r²SCAN, 5 runs (84 atoms): 470 to 657 s each on 16 vCPUs (AMD EPYC, Intel Xeon).", "a core hole of a slab in VASP, in PBEsol and then r²SCAN and then HSE06, 5 runs (84 atoms): 1,269 to 1,865 s each on 16 vCPUs (AMD EPYC, Intel Xeon)."]}